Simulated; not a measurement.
{"defect": "Ti in place of Hf", "place": "8.4 Å from the electrode's outer plane at interface 2, in the monoclinic HfO₂", "stack": "monoclinic HfO₂(001) between Ti₃AlC(001) electrodes", "series": ["Ti in place of the oxide's cation, in a stack of monoclinic HfO₂(001) between Ti₃AlC(001) electrodes, by its depth", "Impurities in place of the oxide's cation in the middle of the oxide, in a stack of monoclinic HfO₂(001) between Ti₃AlC(001) electrodes, by the element", "Ti in place of the oxide's cation in the middle of the oxide, for monoclinic HfO₂ between electrodes, by the electrode"], "model": "The clean cell has 276 atoms and an area of 132 Å², with sides of 11.5 and 11.6 Å. It repeats the electrode and the oxide with no vacuum, so it's a shorted capacitor with two interfaces, whose outer planes of metal are 18.8 Å apart. The electrode is 5 atomic planes of cubic antiperovskite Ti₃AlC(001), ending in its planes of Ti and Al, as a stand-in for TiAlC. It's strained by −1.7% and −3.0% in the plane, to fit the oxide, which has r²SCAN's lattice. The oxide has its exact formula, with no further oxygen for the electrode. From interface 1 to 2, its planes of 10 cations have 10, 20, 20, 20, 20, 20 and 10 O atoms before, between and after them. The learned potential PET-MAD annealed its faces from 2200 K, with springs that kept the electrode whole and the layers from mixing. r²SCAN took the lowest of 2 such stacks, tried 14 local disturbances on it (none of the last round lowered it by over 0.06 eV), and relaxed its atoms and period. It is one model, and a real interface has many structures.", "method": "Plane-wave PAW DFT, with waves that fade out about a cutoff of 510 eV and end at 561, a shifted 2×2×1 k-mesh and 0.2 eV of Gaussian smearing, extrapolated to none. The meta-GGA r²SCAN and the screened hybrid HSE06 each relaxed all the atoms, and the meta-GGA LAK is a single point on r²SCAN's structures. Each functional's last run had a search for lower electronic states, and a free spin unless a note says otherwise. A hybrid gives the oxide the widest gap of these, and is the least suited to the metal. The learned potential PET-MAD relaxed 14 starts at this site. r²SCAN relaxed 2 of the resulting forms, and then the lowest with its ions moved as for a higher and a lower charge. HSE06 began from r²SCAN's lowest, from any near rival of another charge, and with those moves if a level lay near the Fermi level. Before r²SCAN's lowest form was chosen, another learned potential relaxed 64 distortions of the best so far, which gave no new form to try. The lattice is the clean stack's. Every formation energy includes r²SCAN's step to a 4×4×1 mesh, which is +0.00 eV. The oxide's band edges are its bulk's in the same functional, lined up by the potential at its inner atoms. The cell is neutral, so any charge on the defect comes from the electrodes, whose Fermi level sets it. Every value is for this cell's 7.5 × 10¹³ defects per cm², with no correction to a lone defect. Inside the oxide that density favours smaller charges, lowers a positive defect's levels and raises a negative one's. No value has vibrations or temperature.", "known_errors": "Against 10 measured barriers for electrons, in stacks with stoichiometric interfaces, HSE06 was 1.34 eV off on average (42% of their size), mostly too low. That failed our check, as it did no better between like cases than predicting no change. Against 8 measured barriers for electrons, in stacks with oxidised interfaces, HSE06 was 0.80 eV off on average (25% of their size), mostly too low. That failed our check, as it did no better between like cases than predicting no change. A defect's shift of the barrier had the measured sign in 9 of 9 cases in HSE06, as a median over sites, though 7 of those medians were under 0.1 eV. No formation energy or size of a shift was checked. Where this model's barriers differ from a real gate's, a defect inside the oxide can take another charge there, and its energy differs by about its charge times that. In r²SCAN, doubling the cell's area (at one k-point) lowered the formation energies of charged defects inside the oxide by 0.07 to 0.21 eV in HfO₂ (four cases, averaging 3.5% of their mean size) and by 0.4 to 0.5 eV in SiO₂ (three, 23%). It moved two in amorphous Al₂O₃ by −0.1 and +0.7 eV, the second of which had rebuilt the small cell's glass, and two at an interface by up to 0.06 eV. A harder search, from other random starts, agreed within 0.02 eV in 22 of 23 sampled cases, and lowered one O vacancy in a glass by 1.4 eV (23%). Both used only PET-MAD. Further starts from another learned potential lowered 5 of 50 cases by over 0.1 eV, by a median of 0.4 eV (19%) and up to 4.8, and the method says whether this case had those. No search annealed, so a lower form can still be missed, above all in a glass.", "notes": ["With a free spin HSE06 makes a false magnet of this electrode (0.12 μB on its average atom), which its values here include.", "In HSE06 and LAK the spins of far atoms differ from the clean stack's, which adds noise to that energy."], "conventions": "A formation energy exchanges atoms with hcp Ti and hcp Hf. A solid element has its r²SCAN structure and no spin, and a hybrid's energy for a metal is a doubtful zero. Edges and peaks count from the Fermi level, and the near atoms' places from the defect, with z rising through the oxide from interface 1 to 2. The barrier runs from the Fermi level to the oxide's conduction edge, and HSE06's is for its own relaxed stack. The bands' shift fades towards a far electrode because the two are shorted. A peak is one in the density of Kohn–Sham states on the oxide's atoms near the defect, between −5 and +2.8 eV, and isn't a charge transition level. An orbital of both spins that lay wholly on those atoms would count as two states. The defect's charge state counts from the clean site, and is inferred from the count of electrons, the spin and the electrode's gain of Bader electrons, where those agree. Other charge states are given if they were found within 0.7 eV in r²SCAN, or 0.35 in HSE06. The electrode's gain is a tenth to four fifths of the charge, since the oxide's polarisation offsets part of it, and its outer layer can take part.", "the_site_in_the_clean_stack_in_r²SCAN": [{"atom": "Hf197", "bonds_angstrom": ["O 2.04", "O 2.07", "O 2.12", "O 2.15", "O 2.16", "O 2.22", "O 2.26"], "bader_charge": 2.73}], "formation_energy_eV": {"HSE06": 0.66, "LAK": 1.01, "r²SCAN": 1.12}, "inferred_charge_state": {"HSE06": "−1", "LAK": "−1", "r²SCAN": "−1"}, "electron_barrier_of_the_clean_interface_eV": {"HSE06": 0.81, "LAK": 0.7, "r²SCAN": 0.58}, "agreement_of_the_functionals": {"formation_energy": "the same sign in all, with a spread of 0.46 eV, or 49% of its mean size"}, "relaxed_structure": {"HSE06": {"bonds_angstrom": {"Ti277": {"O211": 2.01, "O196": 2.01, "O181": 2.06, "O187": 2.17, "O212": 2.24, "O182": 2.29, "O217": 2.3}}, "largest_move_of_a_host_atom_angstrom": {"within 5 Å": 0.06, "beyond": 0.13}, "near_atoms_angstrom": {"Ti277": [0.0, 0.0, 0.0], "O211": [0.41, -1.79, 0.83], "O196": [1.94, 0.4, -0.34], "O181": [0.33, -0.98, -1.79], "O187": [-1.94, -0.28, -0.93], "O212": [0.1, 1.65, 1.5], "O182": [-0.33, 1.93, -1.19], "O217": [-1.53, -0.4, 1.66], "Hf176": [2.3, -0.68, -2.13], "Hf167": [-1.4, -1.7, -2.53], "Hf227": [-0.65, -2.1, 2.61], "Hf202": [-0.83, 3.29, 0.49], "Hf203": [-3.15, -1.29, 0.48], "Hf173": [-2.21, 1.57, -2.12], "O225": [2.62, 0.73, 2.27], "Hf232": [-1.32, 1.17, 3.07], "O193": [-2.59, 2.57, -0.27]}}, "r²SCAN": {"bonds_angstrom": {"Ti277": {"O211": 2.01, "O196": 2.01, "O181": 2.08, "O187": 2.17, "O212": 2.23, "O182": 2.28, "O217": 2.29}}, "largest_move_of_a_host_atom_angstrom": {"within 5 Å": 0.06, "beyond": 0.09}}}, "electrons": {"HSE06": {"oxide_edges_nearest_the_defect_in_the_clean_stack_eV": {"valence": -4.84, "conduction": 0.84}, "those_edges_as_the_layer_of_defects_shifts_them_eV": {"valence": -4.61, "conduction": 1.07}, "peaks_that_it_adds_in_that_gap": [{"eV": -1.87, "state": "filled", "states_on_the_near_atoms": 1.0, "mostly_on": ["Ti277"]}], "bader_electrons_gained_by_the_electrode": -0.21, "bader_charges": {"Ti277": 2.1, "O211": -1.35, "O196": -1.34, "O181": -1.34, "O187": -1.4, "O212": -1.4, "O182": -1.4}, "their_changes_from_the_clean_stack": {"O211": 0.02, "O196": 0.02, "O181": 0.02, "O187": 0.01, "O212": 0.01, "O182": 0.01}, "spin_on_the_near_atoms_muB": 0.98, "shift_of_the_oxide's_bands_eV_by_distance_from_that_interface": {"4 Å": 0.12, "7 Å": 0.22, "10 Å": 0.22, "13 Å": 0.16, "15 Å": 0.07}}, "LAK": {"oxide_edges_nearest_the_defect_in_the_clean_stack_eV": {"valence": -4.11, "conduction": 0.7}, "those_edges_as_the_layer_of_defects_shifts_them_eV": {"valence": -3.87, "conduction": 0.93}, "peaks_that_it_adds_in_that_gap": [{"eV": -0.59, "state": "filled", "states_on_the_near_atoms": 1.0, "mostly_on": ["Ti277"]}, {"eV": 0.45, "state": "empty", "states_on_the_near_atoms": 0.9, "mostly_on": ["Ti277"]}], "bader_electrons_gained_by_the_electrode": -0.17, "bader_charges": {"Ti277": 2.08, "O211": -1.35, "O196": -1.34, "O181": -1.34, "O187": -1.4, "O212": -1.4, "O182": -1.4}, "their_changes_from_the_clean_stack": {"O211": 0.02, "O196": 0.03, "O181": 0.03, "O187": 0.01, "O212": 0.02, "O182": 0.02}, "spin_on_the_near_atoms_muB": 0.97, "shift_of_the_oxide's_bands_eV_by_distance_from_that_interface": {"4 Å": 0.12, "7 Å": 0.22, "10 Å": 0.22, "13 Å": 0.16, "15 Å": 0.08}}, "r²SCAN": {"oxide_edges_nearest_the_defect_in_the_clean_stack_eV": {"valence": -4.01, "conduction": 0.57}, "those_edges_as_the_layer_of_defects_shifts_them_eV": {"valence": -3.79, "conduction": 0.79}, "peaks_that_it_adds_in_that_gap": [{"eV": -0.51, "state": "filled", "states_on_the_near_atoms": 1.0, "mostly_on": ["Ti277"]}, {"eV": 0.39, "state": "empty", "states_on_the_near_atoms": 0.9, "mostly_on": ["Ti277"]}], "bader_electrons_gained_by_the_electrode": -0.15, "bader_charges": {"Ti277": 2.05, "O211": -1.32, "O196": -1.31, "O181": -1.31, "O187": -1.37, "O212": -1.37, "O182": -1.37}, "their_changes_from_the_clean_stack": {"O211": 0.03, "O196": 0.03, "O181": 0.03, "O187": 0.01, "O212": 0.02, "O182": 0.02}, "spin_on_the_near_atoms_muB": 0.97, "shift_of_the_oxide's_bands_eV_by_distance_from_that_interface": {"4 Å": 0.11, "7 Å": 0.2, "10 Å": 0.21, "13 Å": 0.15, "15 Å": 0.08}}}, "run_times": ["search of the defect's forms with the learned potential PET-MAD (276 atoms): 206 s on 16 vCPUs (AMD EPYC).", "relaxation with r²SCAN (276 atoms): 187 s on 16 vCPUs (AMD EPYC).", "single point with r²SCAN, 3 runs (276 atoms): 1,720 to 5,868 s each on 32 vCPUs (AMD EPYC, AMD EPYC 9755).", "relaxation with r²SCAN, 5 runs (276 atoms): 1,048 to 2,047 s each on 32 vCPUs (AMD EPYC, AMD EPYC 9755, Intel Xeon).", "relaxations with a learned potential, and not DFT (276 atoms): 9 s on one shared H100.", "single point with r²SCAN (276 atoms): 109 s on one H200.", "run in the DFT code that needed a larger machine, 2 runs (276 atoms): 1,786 to 5,636 s each on 60 vCPUs (AMD EPYC, Intel Xeon).", "single point with r²SCAN (276 atoms): 6,062 s on 60 vCPUs (Intel Xeon).", "single point with HSE06, 2 runs (276 atoms): 511 to 821 s each on one H200.", "relaxation with HSE06 (276 atoms): 247 s on one H200.", "relaxation with HSE06, 3 runs (276 atoms): 172 to 264 s each on one H100.", "relaxation with HSE06, 3 runs (276 atoms): 5,664 to 6,211 s each on 60 vCPUs (AMD EPYC, Intel Xeon).", "single point with HSE06 (276 atoms): 1,483 s on one H100.", "single point with LAK, 2 runs (276 atoms): 1,757 to 6,363 s each on 32 vCPUs (AMD EPYC, Intel Xeon)."]}